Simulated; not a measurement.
{"formula": "YRh2Al3", "space_group": "P6/mmm", "property": "relaxed structure and formation energy", "method": {"name": "r²SCAN", "program": "dft", "known_error": "On alloys and other crystals with few anions or none in our tests, it missed measured formation enthalpies by 0.05 eV per atom and volumes by 1.5% on average. Its competing phases and elements may have used any of our builds. Put on one zero, their energies agreed within 0.13 meV per atom in nine of ten, but about one magnetic run in fifty ended in another state."}, "notes": ["A learned potential took the relaxation's first steps, and DFT finished it. No distortion of lower symmetry was looked for, except any that an order of spins or orbitals brings, so the crystal may be unstable against one.", "The hull is built from a list of measured and predicted phases of these elements, in the same method. Most of those were relaxed by a learned potential and then loosely by DFT, which in a few left the potential's cell as it was.", "In our tests the cohesive energies of 22 transition metals missed by 0.4 eV per atom on average, and a compound carries its elements' errors in proportion.", "The states at the Fermi level are averaged over about 0.1 eV.", "The formation energy is relative to hcp Y (ferromagnetic in r²SCAN, unlike the real metal; the moments lower that metal by about 40 meV per Y atom), fcc Rh and fcc Al.", "Our list of phases has no other structure of this formula, so none was compared."], "structure": {"cell": {"a": 5.378, "c": 4.066}, "sites": [["Y", "1a", 0, 0, 0], ["Rh", "2c", "1/3", "2/3", 0], ["Al", "3g", 0.5, 0, 0.5]], "relaxed_in": "r²SCAN", "before_relaxation": {"source": "a calculated one from the Alexandria database", "space_group": "P6/mmm", "cell": {"a": 5.403, "c": 4.093}, "sites": [["Y", "1a", 0, 0, 0], ["Rh", "2c", "1/3", "2/3", 0], ["Al", "3g", 0.5, 0, 0.5]]}}, "values": {"formation_energy_eV_per_atom": -0.933, "energy_above_hull_meV_per_atom": 57, "cohesive_energy_eV_per_atom": 5.23, "band_gap_eV": 0.0, "states_at_fermi_level_per_eV_per_atom": 0.57, "unenhanced_sommerfeld_coefficient_mJ_per_K2_per_mol_of_atoms": 1.34, "density_g_per_cm3": 6.13, "volume_Å3_per_atom": 16.97, "magnetic_order": "none", "dimensions_of_bonding": 3, "is_polar": false, "nearest_neighbours_Å": {"Rh–Al": 2.56, "Y–Rh": 3.1}, "neighbours": {"Y": "6 Rh at 3.10 Å and 12 Al at 3.37 Å", "Rh": "6 Al at 2.56 Å, 3 Y at 3.10 Å and 3 Rh at 3.10 Å", "Al": "4 Rh at 2.56 Å, 4 Al at 2.69 Å and 4 Y at 3.37 Å [icosahedron]"}, "lowest_mixture_of_other_formulas": [{"formula": "Y2Rh3Al9", "space_group": "Cmcm", "share_of_atoms": 0.389, "formation_energy_eV_per_atom": -0.894, "structure_is_from": "the Materials Project"}, {"formula": "YRhAl", "space_group": "Pnma", "share_of_atoms": 0.333, "formation_energy_eV_per_atom": -0.956, "structure_is_by_analogy": true}, {"formula": "RhAl", "space_group": "Pm-3m", "share_of_atoms": 0.278, "formation_energy_eV_per_atom": -1.167, "structure_is_from": "the Materials Project"}], "energy_above_that_mixture_meV_per_atom": 57}, "notes_on_the_results": {"notes": ["No lower state came from starting with parallel or opposed spins."]}, "run_times": {"relaxation_and_ground_state": ["The learned potential PET-MAD, first guess at the structure, which DFT may not use (6 atoms): 12 s on 4 vCPUs (AMD EPYC).", "r²SCAN single point, 10 runs: from 5 s (6 atoms, 441 k-points, light settings) to 14 s (12 atoms, 245 k-points, spin-polarised, light settings) on 4 vCPUs (AMD EPYC), summing to 86 s.", "r²SCAN single point, 2 runs (12 atoms, spin-polarised, light settings): 8 s (240 k-points) and 10 s (216 k-points) on 16 vCPUs (AMD EPYC).", "r²SCAN relaxation, 2 runs (6 atoms): 10 s (441 k-points, 5 steps) and 12 s (972 k-points, 4 steps) on 4 vCPUs (AMD EPYC).", "r²SCAN single point with band energies (6 atoms, 640 k-points, bands at 171 k-points): 9 s on 4 vCPUs (AMD EPYC).", "Together these used 13 vCPU-minutes."]}}